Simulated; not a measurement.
{"formula": "TaNi4Pd", "space_group": "F-43m", "property": "optical response and colour of a metal", "method": {"name": "r²SCAN", "program": "dft", "known_error": "In our tests on 21 metals, its reflectance near 633 nm missed the measured one by 4 percentage points in the median, but by 19 to 28 in copper, TiN and AuAl₂, and in an earlier test by 38 in VN."}, "notes": ["The spectrum is that of independent particles, without local fields or spin–orbit coupling. The free electrons' damping isn't calculated, but taken as 0.1 eV. The transitions between bands are smeared by 0.1 eV, and their lifetimes, which would smooth peaks and dips, are left out.", "A reflectance is a flat surface's at normal incidence, and the colour is that of its mirror reflection in daylight. They and ε are means over polarisations. The film is free-standing and has that mean ε, and the sunlight is AM1.5G. The sphere is far smaller than the wavelength, and a value for a range is a mean over photon energy. The dip is the lowest clear local minimum from 390 to 750 nm, and its place is only rough.", "These are the figures of the magnetic order that is given, and can change much with that order. The plasma energy and colour can be far off if the moments are false.", "The lowest plasmon is taken as the first energy at which ε₁ rises through zero with an ε₂ under 2, or under 5 if that zero is sharp. The strongest peak of energy loss can lie far higher. Over 8 eV ε₁ often grazes zero, so the plasmon can be many eV wide, and another zero could have counted. Its energy hasn't been tested against measurement."], "caution": "The crystal's structure or ground state is in some doubt; see the notes after the results.", "values": {"unscreened_plasma_energy_of_free_electrons_eV": 3.33, "lowest_plasmon_eV": 9.47, "interband_onset_eV": null, "reflectance_percent": {"450 nm": 56, "550 nm": 58, "633 nm": 64, "650 nm": 65}, "permittivity_at_633_nm": {"ε1": -8.1, "ε2": 27}, "dip_in_reflectance": {"wavelength_nm": 490, "reflectance_percent": 52}, "interband_ε2": {"0.5 eV": 64, "0.75 eV": 92, "1 eV": 71, "1.25 eV": 59, "1.5 eV": 36, "2 eV": 26, "3 eV": 23, "5 eV": 8.6}, "plasmonic_quality_−ε1/ε2_at_633_nm": 0.3, "colour_CIELAB": {"L*": 81, "a*": 6, "b*": 3, "C*": 6}, "sunlight_absorbed_by_an_opaque_piece_percent": 35, "daylight_through_a_10_nm_film_percent": 20, "absorption_of_a_small_sphere_in_water_um2_per_um3": {"400 to 700 nm": 11, "700 to 1350 nm": 3.2}, "mean_interband_ε2_from_800_to_2500_nm": 67}, "structure": {"cell": {"a": 6.616}, "sites": [["Ta", "4a", 0, 0, 0], ["Ni", "16e", 0.6247, 0.6247, 0.6247], ["Pd", "4c", 0.25, 0.25, 0.25]], "relaxed_in": "r²SCAN", "starting_structure": "a calculated one from the Alexandria database"}, "ground_state": {"method": "r²SCAN", "program": "dft", "energy_above_hull_meV_per_atom": 0, "magnetic_order": "ferromagnetic", "kind_of_order_is_decided_in_this_method": false}, "notes_on_the_results": {"notes": ["The mean ε₁ first rises through zero at 0.36 eV, but with an ε₂ of 71 that is too damped to count as a plasmon. The lowest zero that is sharp, or has little loss, is the plasmon at 9.47 eV.", "Up to 8 eV, the mean ε₂ of the transitions between bands has local peaks of 92 at 0.8 eV and 24 at 2.8 eV. It is already over 1 at 0.3 eV, the lowest energy that is looked at, so no onset is given. A clear window, in which it stays under 1 just above the plasmon, is looked for only where the plasmon lies under 5 eV.", "The absorption of a small sphere of it in water has no strong, clear peak between 0.5 and 5 eV, but rises to 62 μm² per μm³ by 5 eV. The sphere's plasmon needs ε₁ near −3.5 and a small ε₂.", "The remaining notes are on the crystal's structure and ground state.", "The magnetic order is undecided, since the lowest states are too close to rank with confidence. DFT often gives a metal weak moments that the real one lacks, so this one's may not be real."]}, "run_times": {"this_property": ["r²SCAN single point with independent-particle optics (6 atoms, 11×11×11 k-mesh, 107 bands, k·p interpolation between the k-points, spin-polarised): 73 s on 4 vCPUs (AMD EPYC)."]}}